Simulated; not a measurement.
{"formula": "Cu2Ga2TeSe3", "space_group": "C2", "property": "electric field gradients and quadrupole couplings", "method": {"name": "r²SCAN", "program": "dft", "known_error": "In our tests on 74 crystals, 83 quadrupole couplings of various elements lay typically 10% from the measured ones, and within 25% four times in five, though small ones can be far off."}, "notes": ["The gradients are for atoms at rest. Vzz is the tensor's principal value of largest size. A coupling is the size of eQVzz/h, for the isotope's tabulated quadrupole moment Q (Stone, IAEA, INDC(NDS)-0833, 2021). A site's number counts its element's sites in the structure's order.", "Spin–orbit coupling is left out, which can move the gradients at and beside Te. In our tests it moved some heavy elements' by next to nothing, and Bi's in Bi₂Se₃ by over half.", "The remaining notes are on the crystal's structure and ground state.", "r²SCAN puts Cu's and Ag's filled d levels too high, so such a compound's gap is typically 0.6 to 1.1 eV too narrow, and can close."], "caution": "Some of these results are doubtful; see the notes after them.", "structure": {"cell": {"a": 12.648, "b": 5.708, "c": 5.725, "beta": 116.41}, "sites": [["Cu", "4c", 0.1316, 0, 0.8688], ["Ga", "4c", 0.1282, 0.5232, 0.388], ["Te", "2a", 0, 0.2506, 0], ["Se", "2b", 0, 0.7701, 0.5], ["Se", "4c", 0.2498, 0.2641, 0.7513]], "relaxed_in": "r²SCAN", "starting_structure": "a calculated one from the Open Quantum Materials Database"}, "values": {"sites": {"Cu": {"Vzz_1e21_V_per_m2": 0.93, "asymmetry": 0.15, "Vzz_axis": "at 81° to its shortest bond (to Se)", "isotope": "63Cu", "quadrupole_coupling_size_MHz": 4.95, "highest_NQR_line_MHz": 2.48}, "Ga": {"Vzz_1e21_V_per_m2": 0.61, "asymmetry": 0.86, "isotope": "69Ga", "quadrupole_coupling_size_MHz": 2.53, "highest_NQR_line_MHz": 1.41}, "Te": {"Vzz_1e21_V_per_m2": -28.7, "asymmetry": 0.71}, "Se1": {"Vzz_1e21_V_per_m2": -16.1, "asymmetry": 0.97}, "Se2": {"Vzz_1e21_V_per_m2": -17.5, "asymmetry": 0.68}}}, "ground_state": {"method": "r²SCAN", "program": "dft", "energy_above_hull_meV_per_atom": 14, "magnetic_order": "none"}, "notes_on_the_results": {"notes": ["By Löwdin's projections, Cu's d orbitals hold 9.83 electrons, and dxy + dx²−y² − (dxz + dyz)/2 − dz² is 0.00, with z along the axis of Vzz. These counts move charge from anions to cations, so they compare only between sites with like neighbours, and to about 0.03 electron. A positive imbalance makes Vzz more positive, but uneven p orbitals, which aren't counted, often outweigh it.", "Where the asymmetry is near 1, Vzz's sign and axis say little."]}, "run_times": {"this_property": ["r²SCAN single point with electric field gradients (8 atoms, 200 k-points): 28 s on 4 vCPUs (AMD EPYC).", "r²SCAN single point (8 atoms, 200 k-points): 35 s on 4 vCPUs (AMD EPYC).", "Together these used 4.2 vCPU-minutes."]}}